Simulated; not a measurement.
{"formula": "Gd2YCuAl3Si2", "space_group": "Amm2", "property": "relaxed structure and formation energy", "method": {"name": "r²SCAN", "program": "dft", "known_error": "On alloys and other crystals with few anions or none in our tests, it missed measured formation enthalpies by 0.05 eV per atom and volumes by 1.5% on average. Its competing phases and elements may have used any of our builds. Put on one zero, their energies agreed within 0.13 meV per atom in nine of ten, but about one magnetic run in fifty ended in another state."}, "notes": ["A learned potential took the relaxation's first steps, and DFT finished it. No distortion of lower symmetry was looked for, except any that an order of spins or orbitals brings, so the crystal may be unstable against one.", "The hull is built from a list of measured and predicted phases of these elements, in the same method. Most of those were relaxed by a learned potential and then loosely by DFT, which in a few left the potential's cell as it was.", "In our tests the cohesive energies of 22 transition metals missed by 0.4 eV per atom on average, and a compound carries its elements' errors in proportion.", "The states at the Fermi level are averaged over about 0.1 eV.", "A label such as Al1 counts that element's sites, in the structure's order.", "Our list of phases has no other structure of this formula, so none was compared.", "r²SCAN can choose the wrong magnetic order in a metal."], "values": {"formation_energy_eV_per_atom": -0.653, "energy_above_hull_meV_per_atom": 22, "cohesive_energy_eV_per_atom": 4.67, "band_gap_eV": 0.0, "states_at_fermi_level_per_eV_per_atom": 0.41, "unenhanced_sommerfeld_coefficient_mJ_per_K2_per_mol_of_atoms": 0.97, "density_g_per_cm3": 5.75, "volume_Å3_per_atom": 19.39, "magnetic_order": "antiferromagnetic", "kind_of_order_is_decided_in_this_method": true, "net_moment_μB_per_formula_unit": 0.0, "dimensions_of_bonding": 3, "is_polar": true, "nearest_neighbours_Å": {"Cu–Al": 2.65, "Al–Si": 2.71, "Y–Cu": 2.8, "Gd–Cu": 2.83}, "neighbours": {"Gd": "1 Cu at 2.83 Å, 4 Si (2 at 2.97 and 2 at 2.98 Å), 6 Al (2 at 3.22, 2 at 3.23 and 2 at 3.25 Å), 2 Y at 3.64 and 3.65 Å and 2 Gd at 3.65 Å", "Y": "1 Cu at 2.80 Å, 4 Si at 2.96 Å, 6 Al (4 at 3.22 and 2 at 3.25 Å) and 4 Gd (2 at 3.64 and 2 at 3.65 Å)", "Cu": "6 Al (4 at 2.65 and 2 at 2.67 Å), 1 Y at 2.80 Å and 2 Gd at 2.83 Å", "Al1": "2 Cu at 2.67 Å, 2 Si at 2.71 Å, 2 Al at 2.83 Å, 4 Gd at 3.22 Å and 2 Y at 3.25 Å", "Al2": "2 Cu at 2.65 Å, 2 Si at 2.71 and 2.73 Å, 2 Al at 2.82 and 2.83 Å, 2 Y at 3.22 Å and 4 Gd (2 at 3.23 and 2 at 3.25 Å)", "Si": "3 Al (2 at 2.71 and 1 at 2.73 Å), 2 Y at 2.96 Å and 4 Gd (2 at 2.97 and 2 at 2.98 Å)"}, "shortest_distances_of_other_pairs_Å": {"Si–Si": 3.97}, "lowest_mixture_of_other_formulas": [{"formula": "GdAl2", "space_group": "Fd-3m", "share_of_atoms": 0.5, "formation_energy_eV_per_atom": -0.568, "structure_is_from": "the Materials Project"}, {"formula": "Y3Cu2Si4", "space_group": "C2/m", "share_of_atoms": 0.333, "formation_energy_eV_per_atom": -0.794, "structure_is_from": "Alexandria"}, {"formula": "Gd3Cu2Si4", "space_group": "C2/m", "share_of_atoms": 0.167, "formation_energy_eV_per_atom": -0.757, "structure_is_by_analogy": true}], "energy_above_that_mixture_meV_per_atom": 22}, "structure": {"cell": {"a": 4.195, "b": 11.995, "c": 6.936}, "sites": [["Gd", "4d", 0, 0.2032, 0], ["Y", "2a", 0, 0, 0.3907], ["Cu", "2a", 0, 0, 0.7942], ["Al", "2b", 0.5, 0, 0.0322], ["Al", "4e", 0.5, 0.1175, 0.6789], ["Si", "4e", 0.5, 0.1656, 0.297]], "relaxed_in": "r²SCAN", "before_relaxation": {"source": "a calculated one from the Open Quantum Materials Database", "space_group": "Amm2", "cell": {"a": 4.197, "b": 12.041, "c": 6.959}, "sites": [["Gd", "4d", 0, 0.203, 0], ["Y", "2a", 0, 0, 0.3906], ["Cu", "2a", 0, 0, 0.7956], ["Al", "2b", 0.5, 0, 0.0338], ["Al", "4e", 0.5, 0.1183, 0.6779], ["Si", "4e", 0.5, 0.1658, 0.2971]]}}, "notes_on_the_results": {"notes": ["The formation energy is relative to ferromagnetic hcp Gd, hcp Y (ferromagnetic in r²SCAN, unlike the real metal; the moments lower that metal by about 40 meV per Y atom), fcc Cu, fcc Al and diamond Si."]}, "run_times": {"relaxation_and_ground_state": ["The learned potential PET-OMat, first guess at the structure, which DFT may not use (9 atoms): 8 s on 4 vCPUs (AMD EPYC).", "r²SCAN single point, 6 runs (9 atoms, spin-polarised): from 17 s (48 k-points) to 32 s (288 k-points, light settings) on 4 vCPUs (Intel Xeon), summing to 2.6 min.", "r²SCAN single point, 10 runs (spin-polarised): from 14 s (18 atoms, 90 k-points, light settings) to 50 s (9 atoms, 480 k-points) on 16 vCPUs (Intel Xeon), summing to 4.8 min.", "r²SCAN relaxation, 2 runs (spin-polarised): 23 s (9 atoms, 224 k-points, 5 steps) and 48 s (18 atoms, 240 k-points, 4 steps) on 16 vCPUs (Intel Xeon).", "r²SCAN single point with band energies (18 atoms, 240 k-points, bands at 123 k-points, spin-polarised): 94 s on 16 vCPUs (Intel Xeon).", "Together these used 2.2 vCPU-hours."]}}